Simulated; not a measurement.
{"formula": "Mn3O4", "space_group": "I4_1/amd", "property": "an insulator's band gap by Slater's half-occupation idea, a semilocal stand-in for GW", "method": {"name": "the DFT-1/2 method, starting from the crystal as relaxed in r²SCAN+U (U = 1.7 eV on Mn)", "program": "VASP 6.6.1; Quantum ESPRESSO 7.5 for the free atoms' tabulated potentials", "run_in": "PBEsol-1/2", "in_general": "Ferreira, Marques and Teles's method (2008) adds to PBEsol the change in an atom's potential on losing half an electron, cut off to give the widest gap. It is self-consistent, without spin–orbit coupling. Quantum ESPRESSO's atomic code gives that change in the potential, and VASP the levels. Our own scripts trim the change, add it to the PAW data, choose the shells and radii, and find the band edges.", "caveats": ["Its base functional and its rule for d shells were kept here partly because the alternatives overshot measured gaps further, and this crystal may have been among those compared."]}, "notes": ["In plain PBEsol, the valence top's projection on the atoms' orbitals is 68% Mn d and 29% O p. Half an electron was taken from each of Mn 3d and O 2p."], "caution": "Some of these results are doubtful; see the notes after them.", "structure": {"origin_choice": 2, "cell": {"a": 5.78, "c": 9.48}, "sites": [["Mn", "4a", 0, 0.75, 0.125], ["Mn", "8d", 0, 0, 0.5], ["O", "16h", 0, 0.0277, 0.258]], "relaxed_in": "r²SCAN+U (U = 1.7 eV on Mn)", "starting_structure": "a measured one from the Crystallography Open Database"}, "values": {"band_gap_in_PBEsol-1/2_in_eV": 0.97, "excess_of_the_least_direct_gap_over_the_band_gap_in_PBEsol-1/2_in_eV": 0.02}, "notes_on_the_results": {"notes": ["Band gap in PBEsol-1/2, by VASP, on the structure and in the magnetic order that r²SCAN+U gave: 0.97 eV, indirect, from a point near k = (0.42, 0.42, 0.63) to a point near k = (0.53, 0.47, 0.37). At their nearest, the two edges' k-points lie 0.07 Å⁻¹ apart. The least direct gap is 0.99 eV, at a point near k = (0.51, 0.49, 0.35). It began from free atoms with the ground state's moments, so a shell that has a choice of orbitals may have filled others than the ground state's. Here k is in the reciprocal axes of the conventional cell.", "The radii were scanned on a coarser k-mesh, where plain PBEsol gives a gap of 0.72 eV. With Mn 3d's potential cut off at 1.29, 1.50 and 1.76 Å, the gap is 0.96, 0.99 and 0.95 eV, against 0.84 without it, so 1.49 Å was taken, at the peak of a curve through those. With O 2p's potential cut off at 1.00, 1.17 and 1.37 Å, the gap is 0.95, 0.99 and 0.94 eV, against 0.64 without it, so 1.16 Å was taken, at the peak of a curve through those.", "With the correction, the projection is 63% Mn d and 35% O p at the valence top, and 71% Mn d and 25% O p at the conduction bottom. Both edges have much Mn d in them. The correction lowers all of a shell's orbitals alike, so the method is unreliable for such a gap.", "The method is poor for magnets. In our tests the gaps of Fe₂O₃, MnO and NiO lay 0.6, 1.6 and 3.3 eV under the measured ones, Cr₂O₃'s wasn't widened, and CoO's and EuO's stayed closed. Both spins have the same correction here, but Doumont, Tran and Blaha (2019) did little better on the first five with one that depends on the spin.", "Band gap in r²SCAN+U itself, by our DFT code in the ground state: 1.44 eV, indirect, from a point near k = (0.38, 0.34, 0.49) to a point near k = (0.5, 0.5, 0.36).", "Moments within atomic spheres in PBEsol-1/2: Mn 3.19 to 3.95 μB (r²SCAN+U has 3.35 to 4.03)."], "on_the_method": {"caveats": ["The least direct gap is 0.99 eV, at a point near k = (0.51, 0.49, 0.35). It began from free atoms with the ground state's moments, so a shell that has a choice of orbitals may have filled others than the ground state's.", "With the correction, the projection is 63% Mn d and 35% O p at the valence top, and 71% Mn d and 25% O p at the conduction bottom. Both edges have much Mn d in them. The correction lowers all of a shell's orbitals alike, so the method is unreliable for such a gap.", "The method is poor for magnets. In our tests the gaps of Fe₂O₃, MnO and NiO lay 0.6, 1.6 and 3.3 eV under the measured ones, Cr₂O₃'s wasn't widened, and CoO's and EuO's stayed closed. Both spins have the same correction here, but Doumont, Tran and Blaha (2019) did little better on the first five with one that depends on the spin."]}}, "run_times": {"this_calculation": ["VASP, PBEsol-1/2 ground state and band-edge search, with the coarser runs that choose the correction (14 atoms, 4×4×4 k-mesh, spin-polarised): 28 min on 16 vCPUs (Intel Xeon)."]}}